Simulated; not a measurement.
{"series": "Capture at the (+1/0) level of defects on a site of O in rhombohedral LaAlO₃", "what_changes": "the atom that is put in", "about": "These values are gathered from the members' own records, and the series may have further members that aren't given here. A pair of members is compared in the methods that have both. The methods disagree on it if two put it in opposite orders, each by more than any stated margin, and it's otherwise too close to tell if one is within that margin. Signs are counted likewise. A percentage is null where the mean size is within the margin. Agreement between methods doesn't show that they're right.", "quantities": [{"quantity": "the level above the valence band, in eV", "methods_and_checks": ["DFT, in supercells of 120 to 224 sites, with the screened hybrid HSE06, r²SCAN with 1/ε∞ of exact exchange (DD-r²SCAN), the middle-range hybrid HISS and plain r²SCAN. Each has its own band edges and its own curves, along the line between the two charges' minima. A small v is a vacancy. HSE06's levels passed their lab check, missing 55 measured ones, mostly in Si, Ge and GaN, by 0.13 eV on average (10% of the gap), while HISS's and r²SCAN's failed it. HSE06's differences within a host missed by 0.14 eV, nearly their own mean size, its only three in oxides were about 0.4 eV too shallow, and no gate oxide or silicon nitride was checked."], "members": [{"member": "v_O", "HSE06": 3.92, "DD-r²SCAN": 4.48, "HISS": 4.59, "r²SCAN": 3.18}, {"member": "N_O", "note": "+1 is never the stable charge. Its own record has further notes.", "HSE06": 1.26, "DD-r²SCAN": 1.74, "HISS": 1.78, "r²SCAN": 0.63}], "agreement": {"margin": 0.03, "all methods": {"on_each_member's_sign": {"agree": 2, "disagree": 0}, "on_each_pair's_order": {"agree": 1, "disagree": 0}}, "DD-r²SCAN against HSE06": {"on_each_member's_sign": {"agree": 2, "disagree": 0}, "on_each_pair's_order": {"agree": 1, "disagree": 0}, "mean_difference": 0.52, "mean_absolute_difference_as_percent_of_the_mean_size": 20.1, "mean_absolute_difference_in_changes_between_members_as_percent_of_their_mean_size": 3.0}, "HISS against HSE06": {"on_each_member's_sign": {"agree": 2, "disagree": 0}, "on_each_pair's_order": {"agree": 1, "disagree": 0}, "mean_difference": 0.595, "mean_absolute_difference_as_percent_of_the_mean_size": 23.0, "mean_absolute_difference_in_changes_between_members_as_percent_of_their_mean_size": 5.6}, "r²SCAN against HSE06": {"on_each_member's_sign": {"agree": 2, "disagree": 0}, "on_each_pair's_order": {"agree": 1, "disagree": 0}, "mean_difference": -0.685, "mean_absolute_difference_as_percent_of_the_mean_size": 26.4, "mean_absolute_difference_in_changes_between_members_as_percent_of_their_mean_size": 4.1}}}, {"quantity": "the mean of the two charges' relaxation energies, in eV", "methods_and_checks": ["DFT, in supercells of 120 to 224 sites, with the screened hybrid HSE06, r²SCAN with 1/ε∞ of exact exchange (DD-r²SCAN), the middle-range hybrid HISS and plain r²SCAN. Each has its own band edges and its own curves, along the line between the two charges' minima. A small v is a vacancy. These missed their lab check: 20 in HSE06, mostly in GaN, were too large by 0.17 eV on average (53% of their mean), as an offset and not a factor, though changes within a host were good to 28%."], "members": [{"member": "v_O", "HSE06": 1.05, "DD-r²SCAN": 1.06, "HISS": 1.1, "r²SCAN": 0.96}, {"member": "N_O", "note": "+1 is never the stable charge. Its own record has further notes.", "HSE06": 1.02, "DD-r²SCAN": 1.08, "HISS": 1.16, "r²SCAN": 0.83}], "agreement": {"margin": 0.03, "all methods": {"on_each_member's_sign": {"agree": 2, "disagree": 0}, "on_each_pair's_order": {"agree": 0, "disagree": 1}}, "DD-r²SCAN against HSE06": {"on_each_member's_sign": {"agree": 2, "disagree": 0}, "on_each_pair's_order": {"agree": 0, "disagree": 0, "too_close_to_tell": 1}, "mean_difference": 0.035, "mean_absolute_difference_as_percent_of_the_mean_size": 3.4, "mean_absolute_difference_in_changes_between_members_as_percent_of_their_mean_size": 166.7}, "HISS against HSE06": {"on_each_member's_sign": {"agree": 2, "disagree": 0}, "on_each_pair's_order": {"agree": 0, "disagree": 0, "too_close_to_tell": 1}, "mean_difference": 0.095, "mean_absolute_difference_as_percent_of_the_mean_size": 9.2, "mean_absolute_difference_in_changes_between_members_as_percent_of_their_mean_size": 300.0}, "r²SCAN against HSE06": {"on_each_member's_sign": {"agree": 2, "disagree": 0}, "on_each_pair's_order": {"agree": 0, "disagree": 0, "too_close_to_tell": 1}, "mean_absolute_difference_as_percent_of_the_mean_size": 13.5, "mean_absolute_difference_in_changes_between_members_as_percent_of_their_mean_size": 333.3}}}, {"quantity": "the classical barrier to capturing an electron, in eV, where the level is in the gap and the curves give one under 2.5", "methods_and_checks": ["DFT, in supercells of 120 to 224 sites, with the screened hybrid HSE06, r²SCAN with 1/ε∞ of exact exchange (DD-r²SCAN), the middle-range hybrid HISS and plain r²SCAN. Each has its own band edges and its own curves, along the line between the two charges' minima. A small v is a vacancy. These missed their lab check: half of 16 in HSE06 were 0.12 to 2.3 eV where the measured activation energy is under 0.09, so a high one doesn't show that the real capture is slow."], "members": [{"member": "v_O", "HSE06": 0.08, "HISS": 0.07, "r²SCAN": 0.03}, {"member": "N_O", "note": "+1 is never the stable charge. Its own record has further notes. HSE06's, DD-r²SCAN's, HISS's and r²SCAN's rest on an extended curve."}]}, {"quantity": "the classical barrier to capturing a hole, in eV, where the level is in the gap and the curves give one under 2.5", "methods_and_checks": ["DFT, in supercells of 120 to 224 sites, with the screened hybrid HSE06, r²SCAN with 1/ε∞ of exact exchange (DD-r²SCAN), the middle-range hybrid HISS and plain r²SCAN. Each has its own band edges and its own curves, along the line between the two charges' minima. A small v is a vacancy. These missed their lab check: half of 16 in HSE06 were 0.12 to 2.3 eV where the measured activation energy is under 0.09, so a high one doesn't show that the real capture is slow."], "members": [{"member": "v_O"}, {"member": "N_O", "note": "+1 is never the stable charge. Its own record has further notes.", "HSE06": 0.03, "r²SCAN": 0.01}]}]}